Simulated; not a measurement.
{"material": "amorphous SiO₂/largely crystalline HfO₂ with an oxide layer of 50% Ca and 50% Nb, at 3.6×10¹⁴ cations/cm²", "family": "thinner and thicker dipole layers between amorphous silica and largely crystalline hafnia", "design": {"dopant": "Ca", "codopant": "Nb", "share": 50, "cations": 4}, "added_cations_1e14_per_cm2": {"Ca": 1.81, "Nb": 1.81}, "method": "Learned potentials made this structure. NEP89 quenched the two films, and PET-MAD relaxed them, and then, with every mass set to 25 u, melted the middle of the stack at 5000 K, held it at 3200 K for 4.5 ps, cooled it to 1400 K in 9 ps and then to 100 K, and relaxed it. r²SCAN at 500 eV (PAW, Γ point, dipole correction) then relaxed it for up to 12 steps, towards 0.12 eV/Å. Atoms tagged 0 stayed where the potentials put them, and those tagged 2 moved as one body. The undoped stacks' and crystalline oxides' values were calculated beforehand in the DFT code, with the same PAW files. A threshold shift is the vacuum step of a blank, which is the same stack with a layer of HfO₂, less this stack's. The blank's layer has as many cations as this one. What HSE06 adds to the blank is taken from a blank with eight. No cell was tested for whether bonds still join the silica to the hafnia.", "check_against_measurements": "At this dose the method failed its check. With La, Al and Y, mean shifts from the blank were 0.165 V off, where predicting no shift gives 0.166, though the three came out in the measured order. From the stack with no layer, which wasn't the check's zero, they were 0.05 V off. The measured values were interpolated or scaled from other doses, and the other elements and quantities are unchecked at this one. No measured shift was compared for Ca. No measured shift was compared for Nb.", "limits": "There is no silicon channel, gate metal or fixed charge, and the layer was put at the interface by hand. The potentials have no explicit long-range electrostatics. PET-MAD's energies favour large dipoles more than r²SCAN's do, so it probably exaggerates differences between layers. The slab's free faces can set its gap. The melt's height is fixed by an assumed volume for each oxide, which the added thickness mostly repeats.", "note": "This is one small glass. Its step scatters from glass to glass by 0.6 to 1.2 V, depending on the layer, so only the mean of many is a prediction. A state's shares are as the DFT code divides it among the atoms, and another division would give other shares.", "zero_of_the_shifts": "The blank only adds HfO₂ to HfO₂, which should shift nothing, yet its vacuum step lies 0.21 ± 0.05 V from that of the stack with no layer, for an unknown cause. So the zero of these shifts is unsure by about that much, and those from the blank were mostly more negative than the measured ones.", "threshold_shift_of_all_cells_V": {"mean": -0.224, "standard_error": 0.067, "cells": 128, "mean_from_the_stack_with_no_layer": -0.011}, "r2SCAN": {"vacuum_step_hafnia_less_silica_eV": -1.846, "slab_gap_eV": 3.404, "highest_filled_state_shares": {"O": 0.93, "Si": 0.05, "Hf": 0.0, "Ca": 0.02, "Nb": 0.0}, "lowest_empty_state_shares": {"O": 0.33, "Si": 0.01, "Hf": 0.04, "Ca": 0.0, "Nb": 0.61}, "threshold_shift_V": 0.786, "largest_force_left_eV_per_angstrom": 0.351, "dopants": {"Ca": {"effective_coordination_number": 4.51, "oxygen_bond_angstrom": 2.303, "share_of_its_oxygens_on_Si": 0.56, "share_of_its_oxygens_on_Hf": 0.78}, "Nb": {"effective_coordination_number": 4.72, "oxygen_bond_angstrom": 1.912, "share_of_its_oxygens_on_Si": 0.44, "share_of_its_oxygens_on_Hf": 0.44}}, "Si_O_Si_bridges": 43, "oxygens_on_one_Si": 10, "O_O_bonds": 0}, "structure_from_the_learned_potentials": {"cell_angstrom": [10.5, 10.5, 28.0], "elements": "O O Si O O O O Si Si O O Si O O O Si O O Si Si Si O O Si O O O Si O O Si Si O O O O O Si Si O O O Si Si O O Si O O Si O O O O O O O O O Si O Si Si O O O O Si Si O O Si Hf O O O Hf Hf O O O Hf O Hf O Hf Hf O O Hf Hf O O O O Hf O O O O Hf Hf O Hf Hf O O O O O O O O O Hf Hf Hf Hf O O O O O Hf O O Hf O O O O Hf O O O Hf Hf O O O Hf O O O O O O O O O Ca O Nb Ca Nb", "tags": "10001011101011000110110111110011001110110101000100010101111001010000100011221212111121222222212221121212211211221112122212211111111212221122122111111111111", "positions_angstrom": [[1.212, 3.506, 10.713], [0.514, 7.755, 8.083], [7.578, 5.099, 6.121], [5.448, 2.96, 7.476], [1.414, 1.804, 12.635], [6.96, 9.418, 5.904], [8.108, 0.678, 13.406], [6.784, 6.199, 11.424], [2.736, 0.465, 9.609], [1.35, 4.02, 5.537], [5.225, 9.397, 12.627], [0.034, 3.964, 6.521], [1.297, 1.069, 10.099], [2.478, 5.173, 15.452], [3.249, 5.728, 5.767], [6.077, 6.374, 8.375], [7.47, 6.648, 5.548], [9.716, 6.394, 9.642], [0.674, 2.063, 11.229], [3.808, 7.034, 6.531], [6.436, 3.223, 10.559], [9.57, 1.976, 11.533], [5.039, 7.69, 5.702], [2.304, 1.421, 13.904], [0.094, 5.494, 11.891], [6.704, 2.182, 11.82], [7.465, 2.552, 9.447], [5.971, 7.215, 14.314], [6.71, 7.757, 7.808], [0.316, 5.029, 7.713], [7.861, 0.962, 9.232], [3.722, 9.7, 12.316], [4.504, 6.445, 7.905], [2.979, 3.756, 7.608], [6.916, 4.59, 11.282], [3.535, 0.014, 10.922], [8.244, 6.842, 11.679], [4.164, 3.02, 8.432], [9.761, 6.727, 11.227], [1.369, 7.087, 13.9], [4.05, 3.232, 5.284], [1.75, 5.892, 9.785], [5.555, 2.891, 5.869], [1.106, 8.397, 12.907], [9.461, 0.794, 8.715], [3.743, 1.508, 8.841], [9.966, 0.881, 7.186], [7.865, 0.222, 10.669], [0.534, 10.145, 6.873], [2.902, 4.169, 6.017], [2.411, 9.718, 8.612], [6.11, 6.545, 9.981], [6.595, 4.036, 5.357], [6.026, 6.78, 12.728], [0.008, 2.388, 6.909], [8.153, 1.94, 19.013], [6.506, 8.57, 15.13], [2.694, 5.252, 12.222], [0.076, 8.053, 11.683], [0.559, 6.25, 8.724], [9.084, 4.483, 5.956], [8.099, 1.259, 11.923], [1.488, 8.949, 7.527], [4.953, 3.514, 9.848], [8.576, 0.774, 6.376], [6.12, 1.372, 5.694], [6.996, 5.216, 7.657], [7.029, 0.372, 6.63], [1.478, 5.027, 11.17], [2.605, 8.134, 6.641], [6.599, 0.377, 8.254], [6.583, 7.89, 6.184], [1.584, 1.851, 17.192], [2.898, 9.016, 19.096], [6.458, 5.487, 22.708], [1.539, 0.239, 20.902], [4.188, 3.56, 18.599], [2.65, 8.986, 21.183], [2.886, 0.143, 17.124], [9.316, 3.737, 20.703], [6.082, 2.424, 15.41], [1.63, 5.647, 17.275], [8.117, 9.025, 18.966], [9.619, 3.743, 18.55], [4.015, 1.989, 22.672], [1.597, 8.993, 17.484], [0.063, 0.235, 22.289], [4.069, 0.239, 20.708], [9.264, 1.988, 22.663], [2.653, 1.988, 21.192], [7.9, 5.486, 21.18], [9.262, 5.491, 22.659], [6.459, 8.982, 22.708], [8.292, 7.32, 17.005], [1.206, 1.987, 22.716], [5.314, 0.233, 22.292], [4.066, 3.736, 20.708], [0.206, 5.529, 18.827], [0.184, 8.972, 18.931], [6.785, 3.734, 20.901], [4.22, 7.379, 18.619], [5.313, 7.234, 22.286], [8.224, 0.296, 16.897], [5.314, 3.735, 22.293], [7.901, 1.986, 21.185], [6.733, 6.001, 15.117], [5.475, 4.32, 17.204], [1.536, 3.737, 20.902], [5.487, 2.008, 18.679], [1.322, 1.587, 15.179], [9.313, 7.235, 20.696], [6.786, 0.235, 20.898], [0.701, 3.788, 17.13], [5.848, 6.98, 17.586], [6.966, 1.902, 17.253], [0.061, 3.736, 22.291], [6.834, 8.877, 17.231], [2.65, 5.488, 21.186], [1.205, 5.489, 22.71], [9.317, 0.24, 20.701], [2.939, 7.401, 17.125], [4.064, 7.234, 20.702], [6.458, 1.983, 22.712], [4.324, 0.257, 18.515], [3.232, 0.129, 13.617], [0.149, 1.924, 18.697], [9.49, 0.205, 18.566], [2.889, 1.978, 19.051], [8.222, 3.673, 17.02], [4.32, 7.311, 14.523], [0.343, 0.06, 16.983], [0.061, 7.236, 22.283], [3.131, 5.423, 18.861], [1.532, 7.237, 20.891], [4.016, 8.984, 22.658], [7.9, 8.985, 21.178], [7.175, 5.541, 16.966], [5.398, 9.054, 18.765], [6.784, 7.236, 20.89], [1.207, 8.983, 22.708], [9.534, 7.238, 18.581], [9.265, 8.987, 22.653], [4.014, 5.489, 22.663], [3.505, 2.489, 14.204], [8.144, 5.493, 18.972], [2.625, 8.481, 12.262], [0.615, 9.606, 13.777], [5.732, 0.187, 16.935], [3.292, 3.073, 16.848], [0.471, 7.279, 17.013], [5.96, 0.194, 14.178], [4.655, 4.81, 14.067], [4.561, 3.536, 15.317], [9.812, 0.372, 14.835], [2.993, 6.119, 13.927]]}, "structure_after_r2SCAN": {"cell_angstrom": [10.5, 10.5, 28.0], "elements": "O O Si O O O O Si Si O O Si O O O Si O O Si Si Si O O Si O O O Si O O Si Si O O O O O Si Si O O O Si Si O O Si O O Si O O O O O O O O O Si O Si Si O O O O Si Si O O Si Hf O O O Hf Hf O O O Hf O Hf O Hf Hf O O Hf Hf O O O O Hf O O O O Hf Hf O Hf Hf O O O O O O O O O Hf Hf Hf Hf O O O O O Hf O O Hf O O O O Hf O O O Hf Hf O O O Hf O O O O O O O O O Ca O Nb Ca Nb", "tags": "10001011101011000110110111110011001110110101000100010101111001010000100011221212111121222222212221121212211211221112122212211111111212221122122111111111111", "positions_angstrom": [[1.263, 3.389, 10.89], [0.514, 7.755, 8.083], [7.578, 5.099, 6.121], [5.448, 2.96, 7.476], [1.158, 1.264, 12.471], [6.96, 9.418, 5.904], [8.089, 0.56, 13.297], [6.836, 6.104, 11.369], [2.697, 0.477, 9.578], [1.35, 4.02, 5.537], [5.12, 9.269, 12.479], [0.034, 3.964, 6.521], [1.239, 1.123, 9.902], [2.75, 4.818, 15.333], [3.249, 5.728, 5.767], [6.077, 6.374, 8.375], [7.47, 6.648, 5.548], [9.822, 6.534, 9.771], [0.582, 1.948, 11.135], [3.808, 7.034, 6.531], [6.431, 3.177, 10.512], [9.475, 1.983, 11.418], [5.039, 7.69, 5.702], [2.172, 1.283, 13.715], [0.209, 5.453, 11.888], [6.646, 2.116, 11.762], [7.466, 2.524, 9.408], [6.054, 7.032, 14.163], [6.71, 7.757, 7.808], [0.316, 5.029, 7.713], [7.862, 0.937, 9.202], [3.601, 9.571, 12.308], [4.504, 6.445, 7.905], [2.979, 3.756, 7.608], [6.994, 4.511, 11.216], [3.308, -0.091, 10.947], [8.273, 6.717, 11.762], [4.164, 3.02, 8.432], [9.817, 6.711, 11.386], [1.449, 6.554, 14.004], [4.05, 3.232, 5.284], [1.768, 5.776, 9.719], [5.555, 2.891, 5.869], [1.161, 8.019, 13.337], [9.461, 0.794, 8.715], [3.743, 1.508, 8.841], [9.966, 0.881, 7.186], [7.841, 0.161, 10.617], [0.534, 10.145, 6.873], [2.902, 4.169, 6.017], [2.411, 9.718, 8.612], [6.164, 6.508, 9.961], [6.595, 4.036, 5.357], [5.951, 6.679, 12.575], [0.008, 2.388, 6.909], [7.952, 1.659, 18.721], [6.606, 8.384, 14.902], [2.864, 5.213, 12.037], [-0.032, 7.985, 12.208], [0.559, 6.25, 8.724], [9.084, 4.483, 5.956], [8.046, 1.215, 11.852], [1.488, 8.949, 7.527], [4.949, 3.515, 9.841], [8.576, 0.774, 6.376], [6.12, 1.372, 5.694], [6.996, 5.216, 7.657], [7.029, 0.372, 6.63], [1.554, 4.95, 11.128], [2.605, 8.134, 6.641], [6.599, 0.377, 8.254], [6.583, 7.89, 6.184], [1.405, 1.598, 16.978], [2.668, 8.73, 18.724], [6.251, 5.2, 22.387], [1.332, -0.048, 20.581], [4.017, 3.262, 18.289], [2.443, 8.699, 20.863], [2.69, -0.132, 16.784], [9.109, 3.451, 20.382], [5.855, 2.085, 15.15], [1.465, 5.366, 16.927], [7.933, 8.783, 18.696], [9.448, 3.48, 18.249], [3.809, 1.702, 22.351], [1.361, 8.73, 16.878], [-0.143, -0.051, 21.968], [3.862, -0.047, 20.387], [9.058, 1.702, 22.342], [2.446, 1.702, 20.872], [7.693, 5.2, 20.859], [9.056, 5.205, 22.338], [6.252, 8.695, 22.387], [8.111, 7.044, 16.798], [1.0, 1.7, 22.395], [5.108, -0.053, 21.972], [3.86, 3.449, 20.388], [0.066, 5.238, 18.534], [-0.003, 8.7, 18.453], [6.578, 3.448, 20.58], [3.968, 7.117, 18.283], [5.106, 6.947, 21.965], [8.048, 0.037, 16.605], [5.107, 3.448, 21.973], [7.695, 1.699, 20.864], [6.81, 5.772, 14.853], [5.326, 4.02, 16.926], [1.329, 3.45, 20.581], [5.288, 1.704, 18.409], [1.161, 1.429, 14.948], [9.107, 6.949, 20.376], [6.579, -0.051, 20.577], [0.542, 3.518, 16.802], [5.634, 6.699, 17.265], [6.774, 1.618, 16.998], [-0.146, 3.45, 21.97], [6.671, 8.593, 17.034], [2.443, 5.202, 20.865], [0.999, 5.203, 22.389], [9.111, -0.046, 20.38], [2.734, 7.134, 16.748], [3.857, 6.948, 20.381], [6.252, 1.696, 22.391], [4.098, -0.058, 18.198], [3.168, 0.02, 13.605], [-0.039, 1.701, 18.485], [9.308, -0.044, 18.275], [2.687, 1.694, 18.754], [8.04, 3.377, 16.734], [4.425, 7.119, 14.481], [0.145, -0.054, 16.733], [-0.146, 6.95, 21.962], [2.94, 5.14, 18.519], [1.326, 6.95, 20.57], [3.809, 8.698, 22.337], [7.693, 8.699, 20.857], [7.012, 5.259, 16.726], [5.19, 8.754, 18.498], [6.577, 6.949, 20.57], [1.001, 8.697, 22.387], [9.419, 6.956, 18.28], [9.058, 8.701, 22.332], [3.807, 5.203, 22.342], [3.242, 2.48, 13.771], [7.972, 5.183, 18.678], [2.543, 8.307, 12.495], [0.861, 8.954, 14.616], [5.553, -0.122, 16.671], [3.2, 2.644, 16.548], [0.255, 6.91, 16.656], [5.956, -0.055, 14.058], [4.75, 4.568, 13.851], [4.389, 3.256, 15.044], [9.766, 0.06, 14.643], [3.223, 5.867, 13.804]]}, "run_times": ["melt and quench of 2 cells with the learned potential PET-MAD, 64 runs (155 atoms): 2,238 to 5,243 s each on 4 vCPUs (AMD EPYC, Intel Xeon).", "r²SCAN relaxation, 128 runs (155 atoms): 98 to 640 s each on 16 vCPUs (AMD EPYC, Intel Xeon).", "HSE06 single point, 4 runs (155 atoms): 400 to 647 s each on 16 vCPUs (AMD EPYC)."]}